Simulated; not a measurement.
{"formula": "LiCo2P3O10", "space_group": "P2_1/m", "property": "infrared spectrum", "method": {"name": "r²SCAN+U (U = 2.3 eV on Co), from the harmonic vibrations at Γ and the Born charges, with those charges from Berry phases, and with the electronic permittivity in HSE06", "program": "dft", "known_error": "In our tests of r²SCAN on 200 measured infrared and Raman lines of 41 crystals, half of the frequencies were within 1.6% and nine in ten within 7%, soft ones worst, but no intensity was compared with a measurement; none of those tests was on a magnet."}, "notes": ["In our tests HSE06's electronic permittivity was 5% below the measured one in MnO, and 7 to 25% below PBEsol+U's in four oxides.", "By symmetry, the optical modes are 26Ag + 19Bg, seen in Raman spectra alone; and 21Au + 27Bu, seen in infrared spectra alone.", "Only a few kinds of bond are examined in naming a mode's motion, so it may also stretch others.", "The lines are at their harmonic, transverse frequencies. Stability away from Γ wasn't calculated. Intensities are areas, averaged over directions and for a mole of the formula as it's written. A relative one has the largest as 100, and is null where symmetry forbids the line. Brackets give the direction of the field that is absorbed. Only the main shares of the kinetic energy are given.", "The remaining notes are on the crystal's structure and ground state.", "In our tests on oxides, the gap in r²SCAN with a U missed measured ones by 0.5 eV on average, and was about as often too wide as too narrow.", "r²SCAN+U can choose the wrong magnetic order, or give one to a crystal that really has none."], "structure": {"cell": {"a": 4.595, "b": 8.486, "c": 9.008, "beta": 97.86}, "sites": [["Li", "2a", 0, 0, 0], ["Co", "4f", 0.0368, 0.0692, 0.3356], ["P", "2e", 0.3302, 0.25, 0.8226], ["P", "2e", 0.4593, 0.25, 0.1428], ["P", "2e", 0.6041, 0.25, 0.5376], ["O", "2e", 0.2997, 0.25, 0.447], ["O", "2e", 0.5534, 0.25, 0.975], ["O", "2e", 0.5645, 0.25, 0.7112], ["O", "2e", 0.7589, 0.25, 0.239], ["O", "4f", 0.158, 0.0997, 0.8142], ["O", "4f", 0.2252, 0.5995, 0.4834], ["O", "4f", 0.2838, 0.1005, 0.1562]], "relaxed_in": "r²SCAN+U (U = 2.3 eV on Co)", "starting_structure": "a measured one from the Crystallography Open Database"}, "values": {"infrared_active_lines": 48, "strongest_line_cm-1": 913, "its_intensity_km_per_mol": 1932, "total_intensity_km_per_mol": 11768, "highest_polar_longitudinal_frequency_cm-1": 1267, "lines": [{"frequency_cm-1": 96, "symmetry": "Au (∥ b)", "relative_intensity": 0, "raman_active": false, "kinetic_energy": "Li 57%, O 37%"}, {"frequency_cm-1": 98, "symmetry": "Ag", "relative_intensity": null, "raman_active": true, "kinetic_energy": "O 48%, Co 31%, P 22%"}, {"frequency_cm-1": 106, "symmetry": "Bg", "relative_intensity": null, "raman_active": true, "kinetic_energy": "O 48%, Co 36%, P 16%"}, {"frequency_cm-1": 128, "symmetry": "Bg", "relative_intensity": null, "raman_active": true, "kinetic_energy": "Co 83%"}, {"frequency_cm-1": 132, "symmetry": "Au (∥ b)", "relative_intensity": 0, "raman_active": false, "kinetic_energy": "Co 84%"}, {"frequency_cm-1": 132, "symmetry": "Ag", "relative_intensity": null, "raman_active": true, "kinetic_energy": "Co 42%, O 34%, P 24%"}, {"frequency_cm-1": 141, "symmetry": "Bg", "relative_intensity": null, "raman_active": true, "kinetic_energy": "O 74%, Co 20%", "motion": "bends P₃O₁₀ groups"}, {"frequency_cm-1": 142, "symmetry": "Bu (⊥ b)", "relative_intensity": 0, "raman_active": false, "kinetic_energy": "O 44%, Li 34%"}, {"frequency_cm-1": 147, "symmetry": "Au (∥ b)", "relative_intensity": 2, "raman_active": false, "kinetic_energy": "O 48%, Co 46%"}, {"frequency_cm-1": 153, "symmetry": "Ag", "relative_intensity": null, "raman_active": true, "kinetic_energy": "O 65%, P 26%"}, {"frequency_cm-1": 154, "symmetry": "Bg", "relative_intensity": null, "raman_active": true, "kinetic_energy": "O 68%, Co 23%"}, {"frequency_cm-1": 154, "symmetry": "Au (∥ b)", "relative_intensity": 0, "raman_active": false, "kinetic_energy": "O 62%, P 22%"}, {"frequency_cm-1": 163, "symmetry": "Au (∥ b)", "relative_intensity": 0, "raman_active": false, "kinetic_energy": "Co 52%, O 43%"}, {"frequency_cm-1": 169, "symmetry": "Bu (⊥ b)", "relative_intensity": 1, "raman_active": false, "kinetic_energy": "O 58%, Li 22%, P 17%"}, {"frequency_cm-1": 179, "symmetry": "Ag", "relative_intensity": null, "raman_active": true, "kinetic_energy": "Co 45%, O 39%, P 16%"}, {"frequency_cm-1": 181, "symmetry": "Au (∥ b)", "relative_intensity": 0, "raman_active": false, "kinetic_energy": "O 68%, Li 17%", "motion": "bends P₃O₁₀ groups"}, {"frequency_cm-1": 185, "symmetry": "Bg", "relative_intensity": null, "raman_active": true, "kinetic_energy": "O 67%, P 17%, Co 16%"}, {"frequency_cm-1": 188, "symmetry": "Ag", "relative_intensity": null, "raman_active": true, "kinetic_energy": "O 54%, Co 31%"}, {"frequency_cm-1": 190, "symmetry": "Bu (⊥ b)", "relative_intensity": 2, "raman_active": false, "kinetic_energy": "O 48%, Li 35%", "motion": "turns P₃O₁₀ groups"}, {"frequency_cm-1": 198, "symmetry": "Bu (⊥ b)", "relative_intensity": 16, "raman_active": false, "kinetic_energy": "Co 57%, O 36%"}, {"frequency_cm-1": 199, "symmetry": "Bg", "relative_intensity": null, "raman_active": true, "kinetic_energy": "Co 60%, O 35%"}, {"frequency_cm-1": 213, "symmetry": "Ag", "relative_intensity": null, "raman_active": true, "kinetic_energy": "O 57%, Co 30%"}, {"frequency_cm-1": 220, "symmetry": "Au (∥ b)", "relative_intensity": 0, "raman_active": false, "kinetic_energy": "O 83%", "motion": "bends P₃O₁₀ groups"}, {"frequency_cm-1": 222, "symmetry": "Bu (⊥ b)", "relative_intensity": 2, "raman_active": false, "kinetic_energy": "O 63%, Co 21%", "motion": "bends P₃O₁₀ groups"}, {"frequency_cm-1": 234, "symmetry": "Bg", "relative_intensity": null, "raman_active": true, "kinetic_energy": "O 86%"}, {"frequency_cm-1": 241, "symmetry": "Au (∥ b)", "relative_intensity": 7, "raman_active": false, "kinetic_energy": "O 72%, Li 20%", "motion": "bends P₃O₁₀ groups"}, {"frequency_cm-1": 250, "symmetry": "Bu (⊥ b)", "relative_intensity": 9, "raman_active": false, "kinetic_energy": "Co 66%"}, {"frequency_cm-1": 256, "symmetry": "Ag", "relative_intensity": null, "raman_active": true, "kinetic_energy": "O 46%, Co 41%"}, {"frequency_cm-1": 256, "symmetry": "Bu (⊥ b)", "relative_intensity": 13, "raman_active": false, "kinetic_energy": "Co 48%, O 32%"}, {"frequency_cm-1": 259, "symmetry": "Bg", "relative_intensity": null, "raman_active": true, "kinetic_energy": "O 64%, Co 33%", "motion": "bends P₃O₁₀ groups"}, {"frequency_cm-1": 262, "symmetry": "Au (∥ b)", "relative_intensity": 0, "raman_active": false, "kinetic_energy": "O 74%"}, {"frequency_cm-1": 282, "symmetry": "Ag", "relative_intensity": null, "raman_active": true, "kinetic_energy": "O 52%, Co 36%", "motion": "bends P₃O₁₀ groups"}, {"frequency_cm-1": 282, "symmetry": "Bg", "relative_intensity": null, "raman_active": true, "kinetic_energy": "O 82%", "motion": "bends P₃O₁₀ groups"}, {"frequency_cm-1": 301, "symmetry": "Au (∥ b)", "relative_intensity": 4, "raman_active": false, "kinetic_energy": "O 60%, Co 22%", "motion": "stretches Co–O"}, {"frequency_cm-1": 304, "symmetry": "Bu (⊥ b)", "relative_intensity": 0, "raman_active": false, "kinetic_energy": "O 59%, P 31%", "motion": "bends P₃O₁₀ groups"}, {"frequency_cm-1": 311, "symmetry": "Au (∥ b)", "relative_intensity": 10, "raman_active": false, "kinetic_energy": "Li 74%, O 18%"}, {"frequency_cm-1": 311, "symmetry": "Ag", "relative_intensity": null, "raman_active": true, "kinetic_energy": "O 52%, Co 25%, P 24%", "motion": "bends P₃O₁₀ groups"}, {"frequency_cm-1": 329, "symmetry": "Bg", "relative_intensity": null, "raman_active": true, "kinetic_energy": "O 75%, P 17%", "motion": "stretches Co–O"}, {"frequency_cm-1": 339, "symmetry": "Bu (⊥ b)", "relative_intensity": 7, "raman_active": false, "kinetic_energy": "Li 67%"}, {"frequency_cm-1": 348, "symmetry": "Bg", "relative_intensity": null, "raman_active": true, "kinetic_energy": "O 96%", "motion": "bends P₃O₁₀ groups"}, {"frequency_cm-1": 365, "symmetry": "Au (∥ b)", "relative_intensity": 0, "raman_active": false, "kinetic_energy": "O 86%", "motion": "bends P₃O₁₀ groups"}, {"frequency_cm-1": 380, "symmetry": "Ag", "relative_intensity": null, "raman_active": true, "kinetic_energy": "O 89%", "motion": "bends P₃O₁₀ groups"}, {"frequency_cm-1": 382, "symmetry": "Ag", "relative_intensity": null, "raman_active": true, "kinetic_energy": "O 86%", "motion": "bends P₃O₁₀ groups"}, {"frequency_cm-1": 384, "symmetry": "Bu (⊥ b)", "relative_intensity": 4, "raman_active": false, "kinetic_energy": "O 82%", "motion": "bends P₃O₁₀ groups"}, {"frequency_cm-1": 387, "symmetry": "Bu (⊥ b)", "relative_intensity": 3, "raman_active": false, "kinetic_energy": "O 85%", "motion": "bends P₃O₁₀ groups"}, {"frequency_cm-1": 419, "symmetry": "Au (∥ b)", "relative_intensity": 8, "raman_active": false, "kinetic_energy": "O 56%, Li 38%"}, {"frequency_cm-1": 426, "symmetry": "Bg", "relative_intensity": null, "raman_active": true, "kinetic_energy": "O 79%, P 19%", "motion": "bends P₃O₁₀ groups"}, {"frequency_cm-1": 430, "symmetry": "Ag", "relative_intensity": null, "raman_active": true, "kinetic_energy": "O 88%", "motion": "bends P₃O₁₀ groups"}, {"frequency_cm-1": 431, "symmetry": "Bu (⊥ b)", "relative_intensity": 10, "raman_active": false, "kinetic_energy": "O 87%", "motion": "bends P₃O₁₀ groups"}, {"frequency_cm-1": 446, "symmetry": "Bu (⊥ b)", "relative_intensity": 8, "raman_active": false, "kinetic_energy": "Li 64%, O 24%"}, {"frequency_cm-1": 449, "symmetry": "Au (∥ b)", "relative_intensity": 3, "raman_active": false, "kinetic_energy": "O 51%, Li 38%", "motion": "bends P₃O₁₀ groups"}, {"frequency_cm-1": 453, "symmetry": "Bg", "relative_intensity": null, "raman_active": true, "kinetic_energy": "O 99%", "motion": "bends P₃O₁₀ groups"}, {"frequency_cm-1": 476, "symmetry": "Au (∥ b)", "relative_intensity": 0, "raman_active": false, "kinetic_energy": "O 92%", "motion": "bends P₃O₁₀ groups"}, {"frequency_cm-1": 491, "symmetry": "Bu (⊥ b)", "relative_intensity": 5, "raman_active": false, "kinetic_energy": "O 79%, P 18%", "motion": "bends P₃O₁₀ groups"}, {"frequency_cm-1": 492, "symmetry": "Ag", "relative_intensity": null, "raman_active": true, "kinetic_energy": "O 87%", "motion": "bends P₃O₁₀ groups"}, {"frequency_cm-1": 503, "symmetry": "Ag", "relative_intensity": null, "raman_active": true, "kinetic_energy": "O 68%, P 30%", "motion": "bends P₃O₁₀ groups"}, {"frequency_cm-1": 510, "symmetry": "Bu (⊥ b)", "relative_intensity": 42, "raman_active": false, "kinetic_energy": "O 65%, P 26%", "motion": "bends P₃O₁₀ groups"}, {"frequency_cm-1": 514, "symmetry": "Bg", "relative_intensity": null, "raman_active": true, "kinetic_energy": "O 82%, P 17%", "motion": "bends P₃O₁₀ groups"}, {"frequency_cm-1": 518, "symmetry": "Ag", "relative_intensity": null, "raman_active": true, "kinetic_energy": "O 63%, P 35%", "motion": "bends P₃O₁₀ groups"}, {"frequency_cm-1": 519, "symmetry": "Bu (⊥ b)", "relative_intensity": 11, "raman_active": false, "kinetic_energy": "O 64%, P 28%", "motion": "bends P₃O₁₀ groups"}, {"frequency_cm-1": 538, "symmetry": "Au (∥ b)", "relative_intensity": 0, "raman_active": false, "kinetic_energy": "O 79%, P 15%", "motion": "bends P₃O₁₀ groups"}, {"frequency_cm-1": 550, "symmetry": "Ag", "relative_intensity": null, "raman_active": true, "kinetic_energy": "O 74%, P 26%", "motion": "bends P₃O₁₀ groups"}, {"frequency_cm-1": 551, "symmetry": "Au (∥ b)", "relative_intensity": 6, "raman_active": false, "kinetic_energy": "O 75%, P 24%", "motion": "bends P₃O₁₀ groups"}, {"frequency_cm-1": 563, "symmetry": "Bu (⊥ b)", "relative_intensity": 13, "raman_active": false, "kinetic_energy": "O 69%, P 23%", "motion": "bends P₃O₁₀ groups"}, {"frequency_cm-1": 576, "symmetry": "Bg", "relative_intensity": null, "raman_active": true, "kinetic_energy": "O 80%, P 18%", "motion": "bends P₃O₁₀ groups"}, {"frequency_cm-1": 583, "symmetry": "Au (∥ b)", "relative_intensity": 3, "raman_active": false, "kinetic_energy": "O 72%, P 17%", "motion": "bends P₃O₁₀ groups"}, {"frequency_cm-1": 600, "symmetry": "Bg", "relative_intensity": null, "raman_active": true, "kinetic_energy": "O 83%, P 16%", "motion": "bends P₃O₁₀ groups"}, {"frequency_cm-1": 614, "symmetry": "Ag", "relative_intensity": null, "raman_active": true, "kinetic_energy": "O 76%, P 22%", "motion": "bends P₃O₁₀ groups"}, {"frequency_cm-1": 620, "symmetry": "Bu (⊥ b)", "relative_intensity": 4, "raman_active": false, "kinetic_energy": "O 74%, P 22%", "motion": "bends P₃O₁₀ groups"}, {"frequency_cm-1": 729, "symmetry": "Ag", "relative_intensity": null, "raman_active": true, "kinetic_energy": "O 50%, P 50%", "motion": "stretches P–O symmetrically"}, {"frequency_cm-1": 737, "symmetry": "Bu (⊥ b)", "relative_intensity": 8, "raman_active": false, "kinetic_energy": "P 62%, O 37%", "motion": "stretches P–O"}, {"frequency_cm-1": 743, "symmetry": "Bu (⊥ b)", "relative_intensity": 5, "raman_active": false, "kinetic_energy": "O 54%, P 44%", "motion": "stretches P–O symmetrically"}, {"frequency_cm-1": 745, "symmetry": "Ag", "relative_intensity": null, "raman_active": true, "kinetic_energy": "P 60%, O 40%", "motion": "stretches P–O"}, {"frequency_cm-1": 908, "symmetry": "Ag", "relative_intensity": null, "raman_active": true, "kinetic_energy": "O 81%, P 19%", "motion": "stretches P–O antisymmetrically"}, {"frequency_cm-1": 913, "symmetry": "Bu (⊥ b)", "relative_intensity": 100, "raman_active": false, "kinetic_energy": "O 83%, P 16%", "motion": "stretches P–O antisymmetrically"}, {"frequency_cm-1": 992, "symmetry": "Ag", "relative_intensity": null, "raman_active": true, "kinetic_energy": "O 87%", "motion": "stretches P–O"}, {"frequency_cm-1": 1001, "symmetry": "Bu (⊥ b)", "relative_intensity": 24, "raman_active": false, "kinetic_energy": "O 82%, P 17%", "motion": "stretches P–O"}, {"frequency_cm-1": 1024, "symmetry": "Ag", "relative_intensity": null, "raman_active": true, "kinetic_energy": "O 87%", "motion": "stretches P–O"}, {"frequency_cm-1": 1028, "symmetry": "Bu (⊥ b)", "relative_intensity": 8, "raman_active": false, "kinetic_energy": "O 85%", "motion": "stretches P–O"}, {"frequency_cm-1": 1048, "symmetry": "Au (∥ b)", "relative_intensity": 52, "raman_active": false, "kinetic_energy": "O 57%, P 43%", "motion": "stretches P–O antisymmetrically"}, {"frequency_cm-1": 1075, "symmetry": "Ag", "relative_intensity": null, "raman_active": true, "kinetic_energy": "O 60%, P 40%", "motion": "stretches P–O antisymmetrically"}, {"frequency_cm-1": 1084, "symmetry": "Bu (⊥ b)", "relative_intensity": 39, "raman_active": false, "kinetic_energy": "O 73%, P 27%", "motion": "stretches P–O antisymmetrically"}, {"frequency_cm-1": 1088, "symmetry": "Ag", "relative_intensity": null, "raman_active": true, "kinetic_energy": "O 67%, P 33%", "motion": "stretches P–O antisymmetrically"}, {"frequency_cm-1": 1090, "symmetry": "Bu (⊥ b)", "relative_intensity": 52, "raman_active": false, "kinetic_energy": "O 58%, P 42%", "motion": "stretches P–O antisymmetrically"}, {"frequency_cm-1": 1107, "symmetry": "Ag", "relative_intensity": null, "raman_active": true, "kinetic_energy": "O 71%, P 28%", "motion": "stretches P–O"}, {"frequency_cm-1": 1110, "symmetry": "Bg", "relative_intensity": null, "raman_active": true, "kinetic_energy": "O 57%, P 43%", "motion": "stretches P–O antisymmetrically"}, {"frequency_cm-1": 1112, "symmetry": "Au (∥ b)", "relative_intensity": 57, "raman_active": false, "kinetic_energy": "O 56%, P 44%", "motion": "stretches P–O antisymmetrically"}, {"frequency_cm-1": 1113, "symmetry": "Bu (⊥ b)", "relative_intensity": 31, "raman_active": false, "kinetic_energy": "O 77%, P 23%", "motion": "stretches P–O"}, {"frequency_cm-1": 1119, "symmetry": "Ag", "relative_intensity": null, "raman_active": true, "kinetic_energy": "O 80%, P 20%", "motion": "stretches P–O"}, {"frequency_cm-1": 1120, "symmetry": "Bu (⊥ b)", "relative_intensity": 7, "raman_active": false, "kinetic_energy": "O 69%, P 31%", "motion": "stretches P–O"}, {"frequency_cm-1": 1123, "symmetry": "Bg", "relative_intensity": null, "raman_active": true, "kinetic_energy": "O 57%, P 43%", "motion": "stretches P–O antisymmetrically"}, {"frequency_cm-1": 1212, "symmetry": "Au (∥ b)", "relative_intensity": 30, "raman_active": false, "kinetic_energy": "O 57%, P 43%", "motion": "stretches P–O antisymmetrically"}, {"frequency_cm-1": 1246, "symmetry": "Bg", "relative_intensity": null, "raman_active": true, "kinetic_energy": "O 56%, P 44%", "motion": "stretches P–O antisymmetrically"}]}, "ground_state": {"method": "r²SCAN+U", "program": "dft", "energy_above_hull_meV_per_atom": 0, "magnetic_order": "antiferromagnetic"}, "notes_on_the_results": {"notes": ["The Born charges, as means over directions and each element's atoms, are 1.18 for Li, 2.36 for Co, 3.78 for P and −1.72 for O. A line's dipole needn't follow from the mean Born charges, since their principal values run from −3.68 to −0.95 for O."]}, "run_times": {"this_property": ["r²SCAN+U finite-difference Γ-point phonons with their ground state (64 atoms, 3×3×3 k-mesh, spin-polarised): 2.0 h on 16 vCPUs (AMD EPYC).", "r²SCAN+U single point with Berry-phase polarisation, 56 runs (64 atoms, 3×3×3 k-mesh, spin-polarised): 29 s to 2.1 min each on 16 vCPUs (AMD EPYC), summing to 73 min.", "HSE06 single point (64 atoms, 4 k-points, spin-polarised): 21 min on 16 vCPUs (AMD EPYC).", "HSE06 DFPT permittivity and Born charges with their ground state (64 atoms, 4 k-points, further k-points of its own for the field's response, spin-polarised): 6.7 min on 32 vCPUs (AMD EPYC).", "Together these used 60 vCPU-hours."]}}